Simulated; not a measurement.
{"formula": "LaInOSe2", "space_group": "P4/nmm", "property": "effective masses", "method": {"name": "r²SCAN without spin–orbit coupling or phonons, as the bare bands' conductivity masses, averaged over each edge's carriers at 300 K", "program": "The DFT code and BoltzTraP2 26.3.1", "known_error": "In our tests against HSE06 with spin–orbit coupling, r²SCAN's mean masses were 8% off for the electrons of 12 semiconductors and 13% off for the holes of nine, which were mostly too light."}, "notes": ["A carrier's mass is the harmonic mean over directions.", "The distance to the next band is the least at one k-point, among the states within 0.1 eV of the edge.", "Spin–orbit coupling on its heavy atoms can change the masses markedly.", "The remaining notes are on the crystal's structure and ground state.", "The gap in r²SCAN is typically 20 to 30% too narrow, by our tests."], "structure": {"origin_choice": 2, "cell": {"a": 4.134, "c": 13.49}, "sites": [["La", "2c", 0.25, 0.25, 0.0901], ["In", "2c", 0.25, 0.25, 0.6085], ["O", "2a", 0.75, 0.25, 0], ["Se", "2c", 0.25, 0.25, 0.4129], ["Se", "2c", 0.25, 0.25, 0.7944]], "relaxed_in": "r²SCAN", "starting_structure": "a calculated one, made by putting other elements into a structure from the Materials Project or the Crystallography Open Database and relaxing it with the learned potential PET-OMat"}, "values": {"electron_mass_mₑ": 1.1, "electron_masses_by_direction_mₑ": {"in the ab plane": 0.75, "along c": 6.4}, "electron_density_of_states_mass_mₑ": 1.4, "effective_density_of_conduction_states_at_300_K_per_cm3": 4e+19, "conduction_bottom_at": "Z", "distance_to_the_next_conduction_band_eV": 0.21, "hole_mass_mₑ": 1.2, "hole_masses_by_direction_mₑ": {"in the ab plane": 0.88, "along c": 5.3}, "hole_density_of_states_mass_mₑ": 2.5, "effective_density_of_valence_states_at_300_K_per_cm3": 9.8e+19, "valence_top_at": "Γ", "distance_to_the_next_valence_band_eV": 0.0}, "ground_state": {"method": "r²SCAN", "program": "dft", "energy_above_hull_meV_per_atom": 0, "magnetic_order": "none"}, "notes_on_the_results": {"notes": ["Two bands meet at the valence top, to within 5 meV."]}, "run_times": {"this_property": ["r²SCAN single point with band energies (10 atoms, 36 k-points, bands at 40 k-points): 15 s on 4 vCPUs (AMD EPYC).", "r²SCAN single point with band energies, 5 runs (10 atoms, 36 k-points): from 10 s (bands at 148 k-points) to 18 s (bands at 320 k-points) on 16 vCPUs, summing to 66 s.", "BoltzTraP2, band interpolation and Boltzmann transport (10 atoms, 6 bands, 486 irreducible k-points): 19 s on 4 vCPUs (AMD EPYC).", "Together these used 20 vCPU-minutes."]}}